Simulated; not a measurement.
{"formula": "VMoO5", "space_group": "P1", "property": "Bader charges", "method": {"name": "r²SCAN+U+rVV10 (U = 1 eV on V and 2.7 eV on Mo), with Bader's analysis of the density", "program": "our DFT code", "known_error": "In our tests on over 100 crystals, our DFT code's and VASP's mean charges of an element differed by 0.01 e in the median, and by about 0.3 e at most, in perchlorates, where our DFT code's match a calculation with all the electrons."}, "notes": ["Sites are numbered by element in the order of the structure's list, and are given only where an element's atoms differ by 0.05 e or more.", "A Bader charge is not an oxidation state: in a salt it's usually smaller, and in an alloy it also counts how the atoms share the space.", "Our own script averages the atoms' charges, and gives any maximum of the density on a bond between two like atoms of a non-metal or metalloid to those atoms.", "The remaining notes are on the crystal's structure and ground state.", "r²SCAN+U+rVV10 can choose the wrong magnetic order, or give one to a crystal that really has none.", "A U can give moments to a compound with one d electron that really has none, as it does the metal SrVO₃, and VO₂, whose ions really pair."], "caution": "The crystal's structure or ground state is in some doubt; see the notes after the results.", "structure": {"cell": {"a": 5.457, "b": 6.304, "c": 13.696, "alpha": 77.04, "beta": 91.87, "gamma": 77.76}, "sites": [["V", "1a", 0, 0, 0], ["V", "1a", 0.0585, 0.7925, 0.5796], ["V", "1a", 0.2034, 0.6016, 0.3926], ["V", "1a", 0.594, 0.7886, 0.1953], ["V", "1a", 0.6567, 0.5965, 0.7727], ["Mo", "1a", 0.2311, 0.4304, 0.9702], ["Mo", "1a", 0.4255, 0.1662, 0.8017], ["Mo", "1a", 0.4367, 0.0167, 0.3784], ["Mo", "1a", 0.8273, 0.3785, 0.5948], ["Mo", "1a", 0.829, 0.2137, 0.1743], ["O", "1a", -0.0399, 0.6733, 0.3143], ["O", "1a", -0.0046, 0.2795, 0.0449], ["O", "1a", 0.0619, 0.5193, 0.524], ["O", "1a", 0.0805, 0.1408, 0.2597], ["O", "1a", 0.1226, 0.7013, 0.9865], ["O", "1a", 0.1715, 0.2612, 0.7154], ["O", "1a", 0.2028, 0.8707, 0.4487], ["O", "1a", 0.2583, 0.1243, 0.9211], ["O", "1a", 0.3023, 0.7205, 0.659], ["O", "1a", 0.3297, 0.2966, 0.3873], ["O", "1a", 0.3504, 0.8805, 0.1153], ["O", "1a", 0.3985, 0.4695, 0.8514], ["O", "1a", 0.4488, 0.7385, 0.3175], ["O", "1a", 0.4853, 0.3333, 0.0574], ["O", "1a", 0.5367, 0.8945, 0.7865], ["O", "1a", 0.5683, 0.4661, 0.5122], ["O", "1a", 0.5817, 0.0783, 0.2504], ["O", "1a", 0.6976, 0.9258, 0.4604], ["O", "1a", 0.6606, 0.3191, 0.7248], ["O", "1a", 0.7045, 0.5194, 0.1824], ["O", "1a", 0.7634, 0.0723, 0.9158], ["O", "1a", 0.813, 0.6555, 0.6516], ["O", "1a", 0.8336, 0.939, 0.1235], ["O", "1a", 0.8939, 0.5233, 0.8572], ["O", "1a", 0.9338, 0.095, 0.5886]], "relaxed_in": "r²SCAN+U+rVV10 (U = 1 eV on V and 2.7 eV on Mo)", "starting_structure": "a calculated one from the Materials Project"}, "values": {"mean_charges_e": {"V": 2.22, "Mo": 2.83, "O": -1.01}, "charges_of_unlike_sites_e": {"V1": 2.2, "V2": 2.19, "V3": 2.18, "V4": 2.33, "V5": 2.21, "Mo1": 2.88, "Mo2": 2.87, "Mo3": 2.86, "Mo4": 2.85, "Mo5": 2.69, "O1": -0.86, "O2": -1.15, "O3": -1.13, "O4": -0.89, "O5": -0.98, "O6": -0.9, "O7": -1.14, "O8": -1.14, "O9": -0.89, "O10": -1.0, "O11": -0.86, "O12": -1.14, "O13": -1.14, "O14": -0.92, "O15": -0.98, "O16": -0.87, "O17": -1.14, "O18": -0.88, "O19": -1.15, "O20": -1.01, "O21": -0.91, "O22": -1.15, "O23": -1.13, "O24": -0.92, "O25": -1.0}, "mean_basin_volumes_Å3": {"V": 7.2, "Mo": 9.3, "O": 14.2}}, "ground_state": {"method": "r²SCAN+U+rVV10", "program": "our DFT code", "energy_above_hull_meV_per_atom": 32, "magnetic_order": "ferromagnetic"}, "notes_on_the_results": {"notes": ["The basins leave out 2% of the cell, where the density is under 0.001 electrons per bohr³.", "The remaining notes are on the crystal's structure and ground state.", "The crystal's strongest bonds, judged by their lengths, formed layers before its relaxation, and now form a three-dimensional network.", "The crystal lies 32 meV per atom above another structure of this formula, one from our own calculations in space group P4/n.", "Another structure of this formula, one from the Materials Project in space group P4/n, lies 11 meV per atom below the crystal.", "The gap in r²SCAN+U+rVV10 may be too narrow, but a U on Mo or W can also open a gap in a crystal that is really a metal."]}, "run_times": {"this_property": ["Our DFT code, r²SCAN+U+rVV10 single point with Bader charges (35 atoms, 96 k-points, spin-polarised): 3.1 min on 16 vCPUs (AMD EPYC)."]}}